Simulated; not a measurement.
{"formula": "TlRuH2Cl8", "space_group": "P-1", "property": "band gap", "method": {"name": "HSE06, without phonons or spin–orbit coupling", "program": "dft", "known_error": "In our one test on a magnet of a 4d or 5d metal HSE06's gap was about 2 eV wider than the measured one, and in 44 magnetic insulators of 3d metals it missed by 0.7 eV on average."}, "notes": ["Whether the gap is direct is judged in the zone of the magnetic cell, which is twice as large as the crystal's primitive cell and folds its bands.", "Spin–orbit coupling, which is left out, may narrow this gap.", "In our tests on 202 insulators with thallium, it took 0.15 eV off the gap in the median, and up to 1.0.", "An atomic sphere holds only a third to three quarters of a 4d or 5d ion's spin.", "The remaining notes are on the crystal's structure and ground state.", "The magnetic orders were compared without spin–orbit coupling, which is strong on Ru, and can change which is lowest.", "r²SCAN+rVV10 can choose the wrong magnetic order, or give one to a crystal that really has none."], "structure": {"cell": {"a": 5.954, "b": 6.263, "c": 7.353, "alpha": 88.01, "beta": 88.27, "gamma": 84.94}, "sites": [["Tl", "1a", 0, 0, 0], ["Ru", "1b", 0, 0, 0.5], ["H", "2i", 0.2561, 0.3168, 0.2223], ["Cl", "2i", 0.2183, 0.817, 0.274], ["Cl", "2i", 0.2355, 0.8426, 0.727], ["Cl", "2i", 0.2277, 0.2857, 0.4683], ["Cl", "2i", 0.2764, 0.332, 0.0319]], "relaxed_in": "r²SCAN+rVV10", "starting_structure": "a calculated one from the Alexandria database"}, "values": {"band_gap_eV": 2.03, "gap_type": "direct", "least_direct_gap_eV": 2.03, "band_gap_with_spin_orbit_eV": null, "sizes_of_the_largest_moments_within_atomic_spheres_μB": {"Ru": 0.75}}, "ground_state": {"method": "r²SCAN+rVV10", "program": "dft", "energy_above_hull_meV_per_atom": 17, "band_gap_eV": 0.66, "band_gap_with_spin_orbit_eV": 0.66, "magnetic_order": "antiferromagnetic"}, "notes_on_the_results": {"notes": ["HSE06 with spin–orbit coupling isn't set up here for magnets. The change that the coupling makes in r²SCAN+rVV10 would leave a gap of 2.03 eV, but what it does to this partly filled shell there needn't hold in HSE06."]}, "run_times": {"this_property": ["HSE06 single point with band energies (24 atoms, 3×3×3 k-mesh, bands at 9 k-points, spin-polarised): 96 s on 32 vCPUs (Intel Xeon)."]}}